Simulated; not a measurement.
{"formula": "ZnInGaO4", "space_group": "R3m", "property": "a dopant's or impurity's charge states, levels and formation energy", "of": {"defect": "La on Zn's site"}, "series": ["Guests on Zn's site in ZnInGaO4 (R3m)", "La on Zn's site in different crystals"], "results": {"r²SCAN": {"method": {"name": "r²SCAN supercell at one k-point, searched from several starting structures in PBEsol, corrected for its size, and set against HSE06's band edges, with the energies of the states that are stable or nearly so from a larger supercell of 175 atoms", "program": "VASP 6.6.1 for the supercells and the alignment of the band edges, and our DFT code for the host's permittivities, gap in HSE06 and competing phases, with our own scripts for the search, the relaxations and the size correction", "known_error": "As it's run here, 16 levels of single donors were 0.12 eV from measured ones on average, or 39% of their mean depth. It gave no value for 4 more, which may be the harder ones. The tests of the method as it's run here weren't blind: the calculation, and our rules for which values count, were refined after results on those cases had been seen, though nothing was fitted to them. With earlier builds and no larger supercell, a blind test missed our pass mark on 20 donors, whose depths were 0.15 eV from measured ones on average (75% of the mean depth). Formation energies were checked only for 8 interstitial 3d metals in Si, and were 0.43 eV (16%) from measured ones on average, and mostly too low.", "formation_energies": "They are VASP's, all raised by 0.02 eV, which is our DFT code's difference from it on single points at a charge of +1, each with its own elements. That is because VASP's PAW files here are lighter."}, "values": {"host_band_gap_in_HSE06_eV": 3.03, "stable_charges": [1, 0], "further_charges_may_be_stable": true, "transition_levels": [{"charges": "+1/0", "rests_on": "a hydrogen-like model with r²SCAN's band mass", "above_valence_band_eV": 3.0, "below_conduction_band_eV": 0.03, "kind": "shallow donor"}], "formation_energy_with_fermi_level_at_valence_band_top_eV": {"+1": -1.26, "0": 1.74}, "formation_energy_with_fermi_level_in_mid_gap_eV": 0.25, "growth_for_these_energies": {"favours_the_defect": "most", "chemical_potentials_from_elements_at_0_K_eV": {"La": -4.94, "Zn": -0.21}, "in_equilibrium_with": ["the phases into which the crystal would decompose, in its place", "solid InO from Alexandria", "solid ZnO from the Materials Project", "solid In₂O₃ from the Materials Project", "solid ZnGa₂O₄ from the Materials Project", "solid La₃In₂Ga₃O₁₂ from the Materials Project"]}}, "bader_charges": {"method": "Bader's partition of r²SCAN's density in our DFT code, on VASP's structures and spins, in units of e. They are usually much smaller than formal charges.", "by_the_cell's_charge": {"+1": {"guest": 2.09, "atom_that_it_replaces": 1.32, "nearest_neighbours": [{"element": "O", "count": 5, "mean_charge": -1.32, "in_the_perfect_crystal": -1.31}]}}}, "second_code": {"method": "Our DFT code repeated the stable states in r²SCAN as single points on VASP's structures and spins, with its own PAW files and its own energies of the elements. It then searched each for a lower electronic state, with the spin free and the atoms held. The structures, the band edges, any change in a larger supercell and any hydrogen-like estimate are taken from the first calculation, so those aren't checked.", "formation_energy_from_the_elements_in_mid_gap": {"VASP_eV": -4.49, "dft_eV": -4.47, "difference_as_percent": 0.4}, "search_by_charge": {"+1": "It found no state more than 0.05 eV lower."}}}, "HSE06": {"method": {"name": "HSE06 supercell at one k-point, with the atoms relaxed from where r²SCAN left them after a search in PBEsol, and corrected for its size, with r²SCAN's changes of energy in a larger supercell of 175 atoms", "program": "Our DFT code, after the semilocal runs in VASP 6.6.1, with our own scripts for the search, the relaxations and the size correction", "known_error": "As it's run here, 19 levels of single donors were 0.10 eV from measured ones on average, or 32% of their mean depth. It gave no value for 1 more, which may be the harder ones. The tests of the method as it's run here weren't blind: the calculation, and our rules for which values count, were refined after results on those cases had been seen, though nothing was fitted to them. With an earlier build of VASP, no larger supercell and the atoms held, a blind test missed our pass mark on 20 donors, whose depths were 0.13 eV from measured ones on average (59% of the mean depth)."}, "values": {"host_band_gap_eV": 3.06, "stable_charges": [1, 0], "further_charges_may_be_stable": true, "transition_levels": [{"charges": "+1/0", "rests_on": "a hydrogen-like model with r²SCAN's band mass", "above_valence_band_eV": 3.03, "below_conduction_band_eV": 0.03, "kind": "shallow donor"}]}}, "DD-RSH-CAM": {"method": {"name": "DD-RSH-CAM supercell at one k-point, with the atoms relaxed from where r²SCAN left them after a search in PBEsol, and corrected for its size, with r²SCAN's changes of energy in a larger supercell of 175 atoms", "program": "Our DFT code, after the semilocal runs in VASP 6.6.1, with our own scripts for the search, the relaxations and the size correction", "known_error": "As it's run here, 20 levels of single donors were 0.15 eV from measured ones on average, or 50% of their mean depth, and mostly too deep. The tests of the method as it's run here weren't blind: the calculation, and our rules for which values count, were refined after results on those cases had been seen, though nothing was fitted to them. With an earlier build of VASP, no larger supercell and the atoms held, a blind test missed our pass mark on 17 donors, whose depths were 0.19 eV from measured ones on average (79% of the mean depth)."}, "values": {"host_band_gap_eV": 4.49, "stable_charges": [1, 0], "further_charges_may_be_stable": true, "transition_levels": [{"charges": "+1/0", "rests_on": "a hydrogen-like model with r²SCAN's band mass", "above_valence_band_eV": 4.46, "below_conduction_band_eV": 0.03, "kind": "shallow donor"}]}}}, "agreement": "The functionals r²SCAN, HSE06 and DD-RSH-CAM agree that this defect can turn positive (a donor level), and that it is stable at a charge of +1 and 0. A level counts here however deep it is, and needn't dope the crystal. Further charges may be stable in each. The one level that can be compared is (+1/0): r²SCAN, HSE06 and DD-RSH-CAM make it shallow by the same hydrogen-like model, and differ by under 1% of the gap. These results aren't independent: the hybrids start from r²SCAN's structures and spins, or from each other's, and try no other charge, and r²SCAN takes HSE06's band edges.", "formation_energy_from_the_elements_in_mid_gap": {"about": "The guest comes from its element at 0 K, and any atom that it replaces returns to its own, so no compound limits their chemical potentials. The Fermi level is in the middle of HSE06's gap, and each method has its own lowest charge there. The elements have r²SCAN's structures and magnetic orders in each method, but for weak moments and moves worth under 0.05 eV, and any change that r²SCAN found in a larger supercell is added in each. Unless it's noted otherwise, the r²SCAN and rev-vdW-DF2 values are VASP's, shifted by our DFT code's difference from it on single points in r²SCAN. The HSE06 value comes from the same code and supercells as its levels, with no dispersion forces. The rev-vdW-DF2 value comes from single points in VASP on r²SCAN's structures and spins, at each charge within 0.5 eV of the lowest in r²SCAN. HSE06's and rev-vdW-DF2's formation energies haven't been checked against measurements. HSE06's value rests on elemental La, and a hybrid is poorly suited to a metal with partly filled d bands.", "r²SCAN": {"program": "VASP, shifted towards our DFT code", "charge": 1, "energy_eV": -4.47}, "HSE06": {"program": "our DFT code", "charge": 1, "energy_eV": -4.38, "by_charge_with_fermi_level_at_valence_band_top_eV": {"+1": -5.91}}, "rev-vdW-DF2": {"program": "VASP, shifted towards our DFT code", "charge": 1, "energy_eV": -4.21}, "agreement": {"on_the_sign": "they agree", "spread_eV": 0.26, "spread_as_percent_of_the_mean_size": 6}}, "explaining_quantities": {"about": "These are for the first supercell, and the charges that came out stable, except those whose energy is only an estimate. Each functional relaxes from the last one's structure, and stops once it's predicted to gain under 8 meV more (16 in r²SCAN, after its first step), so distances may be a few hundredths of an Å off its own minimum, or still the last one's. One k-point can split bonds that should be equal, by as much as 6% for a soft centre in a narrow gap, and so a splitting of that size doesn't show a real distortion. A guest's move off its site may be false too. Orbitals are Kohn–Sham ones at the supercell's one k-point, which misses the band edges, and count from that functional's own valence-band top with no correction for the cell's charge, so they aren't transition levels. The nearest atoms needn't all be bonded.", "host_band_edges_on_r²SCAN's_structure_with_the_mean_potentials_aligned": {"r²SCAN": {"valence_band_top_eV": 0.0, "conduction_band_bottom_eV": 1.76}, "HSE06": {"valence_band_top_eV": -0.96, "conduction_band_bottom_eV": 2.07}}, "host_static_permittivity_in_r²SCAN_principal_values": [9.4, 9.4, 13.0], "r²SCAN": {"moments_and_shares": "within VASP's atomic spheres", "nearest_atoms_of_the_replaced_atom_Å": {"O": [1.97, 1.99, 1.99, 1.99]}, "by_charge": {"+1": {"nearest_atoms_Å": {"O": [2.19, 2.25, 2.28, 2.28, 2.56]}, "guest_off_its_site_Å": 0.14, "largest_move_of_a_host_atom_Å": 0.36, "the_cell's_moment_μB": 0, "highest_filled_orbital": {"eV": -0.26, "percent_on_the_guest": 1}, "lowest_empty_orbital": {"eV": 2.75, "percent_on_the_guest": 1}}}}, "HSE06": {"moments_and_shares": "Hirshfeld's and Voronoi's, in our DFT code", "nearest_atoms_of_the_replaced_atom_Å": {"O": [1.98, 2.0, 2.0, 2.0]}, "by_charge": {"+1": {"nearest_atoms_Å": {"O": [2.2, 2.24, 2.26, 2.26, 2.55]}, "guest_off_its_site_Å": 0.11, "largest_move_of_a_host_atom_Å": 0.33, "the_cell's_moment_μB": 0, "highest_filled_orbital": {"eV": -0.23, "percent_on_the_guest": 1}, "lowest_empty_orbital": {"eV": 4.05, "percent_on_the_guest": 1}}}}, "DD-RSH-CAM": {"moments_and_shares": "Hirshfeld's and Voronoi's, in our DFT code", "nearest_atoms_of_the_replaced_atom_Å": {"O": [1.99, 2.0, 2.0, 2.0]}, "by_charge": {"+1": {"nearest_atoms_Å": {"O": [2.21, 2.24, 2.25, 2.25, 2.55]}, "guest_off_its_site_Å": 0.11, "largest_move_of_a_host_atom_Å": 0.33, "the_cell's_moment_μB": 0, "highest_filled_orbital": {"eV": -0.12, "percent_on_the_guest": 1}, "lowest_empty_orbital": {"eV": 5.52, "percent_on_the_guest": 1}}}}}, "structure": {"host": {"relaxed_in": "r²SCAN", "relaxed_by": "our DFT code", "cell": {"a": 3.311, "c": 25.765}, "sites": [["Zn", "3a", 0, 0, 0], ["In", "3a", 0, 0, 0.2157], ["Ga", "3a", 0, 0, 0.4317], ["O", "3a", 0, 0, 0.0977], ["O", "3a", 0, 0, 0.3553], ["O", "3a", 0, 0, 0.5074], ["O", "3a", 0, 0, 0.9235]], "starting_structure": "a calculated one from the Materials Project"}, "defect_in_r²SCAN": {"supercell_vectors_Å": [[-4.966, -8.601, 0.0], [4.966, -8.601, 0.0], [-1.655, -4.779, 8.588]], "the_16_nearest_atoms_from_the_guest_by_charge_Å": {"+1": [["O", 0.0, 0.01, -2.19], ["O", 1.84, -1.06, 0.76], ["O", -1.85, -1.08, 0.77], ["O", 0.02, 2.14, 0.77], ["O", 0.01, 0.0, 2.56], ["Ga", -1.7, -0.96, 2.71], ["Ga", -0.01, 1.95, 2.71], ["Ga", 1.7, -0.98, 2.73], ["Zn", -1.68, -2.93, 0.09], ["Zn", -3.38, 0.0, 0.11], ["Zn", -1.68, 2.94, 0.11], ["Zn", 1.7, 2.93, 0.09], ["Zn", 1.7, -2.93, 0.12], ["Zn", 3.39, 0.0, 0.12], ["In", 1.7, -0.97, -3.06], ["In", -1.68, -0.97, -3.12]]}}}, "notes": {"on all the methods": ["Charges from +1 to −1 were calculated, in a supercell of 63 atoms whose images lie 9.9 Å apart. There, at one mean-value k-point, away from Γ, VASP relaxed 15 defect structures with PBEsol, and then, with r²SCAN, the best at each charge that the defect held. A relaxation stops, often at its first step in the second functional, once it is predicted to gain under 4 meV more in the first or 8 meV in the second (16 after its first step), and that gain is counted. One that runs out of steps may have up to 50 meV left. The size correction (after Kumagai and Oba) uses a static permittivity of 9.4 to 13.0 by axis. Of the structures in PBEsol, 4 began from random distortions, at a charge of +1. Where PBEsol left other forms near the best there, the lowest few were relaxed in r²SCAN too. That stage found no clearly lower state that is counted.", "Only the nearest neighbours are listed, so longer bonds may be left out.", "Every value leaves out spin–orbit coupling, which in r²SCAN narrows the host's gap by 0.02 eV (1%).", "The host was relaxed with its symmetry kept. On a coarser k-mesh that both codes took, VASP's gap with the supercell's PAW files differs from our DFT code's in HSE06 by −0.051 eV (−1.7%), and in DD-RSH-CAM by −0.065 eV (−1.5%). The conduction-band bottom is set by our DFT code's gap, so depths below it from VASP's cells would change by as much against VASP's own.", "DD-RSH-CAM's share of exact exchange comes from the electronic permittivity in r²SCAN, and wasn't made self-consistent. Fitted to the screening in the random-phase approximation on r²SCAN's bands, its inverse range is 1.45 Å⁻¹.", "The search can still miss a lower structure. In 91 settled defects of a random sample, twelve further random starting structures at each charge that they held lowered the least energy at some Fermi level by over 0.1 eV in 11, in r²SCAN's first supercell. The median of those falls was 0.4 eV (17% of the gap), and the largest 1.9 eV. Counting unstable charges too, 27 of 424 states fell by over 0.1 eV. This record's values include no such further random structures.", "To scale any error here, 0.1 eV is 3.3% of this crystal's gap in HSE06. The tests and other runs of ours that the methods' notes cite mostly used earlier builds of the programs."], "on r²SCAN": ["Aligned by the mean electrostatic potential, HSE06's valence-band top lies 0.96 eV below r²SCAN's, and its conduction-band bottom 0.32 eV above r²SCAN's, whose gap is 1.76 eV with the supercell's settings. Unless it is said below, a deep level stays put while those edges move, so its depth changes by that edge's shift.", "With r²SCAN, VASP also relaxed the states that are stable or nearly so in a larger supercell, of 175 atoms whose images lie 12.8 Å apart, and corrected them likewise. That changed their energies by −0.16 eV at +1. The results include those changes, while the structures are the first cell's. Any other charge takes the change of the nearest one that was repeated. Counting from the valence-band top, the first cell alone gave (+1/0) shallow, about 0.029 eV from the conduction-band bottom by a hydrogen-like model. A still larger cell might move the formation energy by up to as much again, either way.", "The level (+1/0) is shallow: no deeper state of its electron was found by a search that began in PBEsol, and a hydrogen-like model with a calculated band mass of 0.23 free-electron masses binds it by roughly 0.029 eV.", "At a charge of +1, it has 5 O at 2.19 to 2.56 Å, where Zn had 5 O at 1.97 to 2.52 Å.", "These energies put the crystal 22 meV per atom above its competing phases of other formulas, which is within the functional's error, so it is taken as level with them, which narrows the chemical potentials' range or fixes them.", "Where La has a partly filled d or f shell, its levels are less sure, since r²SCAN misplaces such a shell. At a charge of −1 the extra electrons spread widely from each of the search's usual starting structures that settled in PBEsol, whose conduction band lies too low. So four distorted starting structures were relaxed again at a k-point where that band lies 1.12 eV higher. None gave a settled structure with those electrons localised in the gap. A DX centre isn't ruled out.", "O₂ is taken as no richer than at 1000 K and 1 bar, and all else is at 0 K. With the Fermi level less than 1.26 eV above the valence-band top its energy is below zero, so it would form until it had pushed the Fermi level back.", "HSE06 often makes so wide a gap too narrow, by a few tenths of an eV or, in the widest, by over 2 eV, so levels may lie further from one edge or both than is given, and one just inside the true gap may be missed. The edges' error also passes into the formation energies of charged states, and of those with a shallow or localised carrier.", "The chemical potentials rest on energies at 0 K in r²SCAN, by our DFT code, of the elements, the host and any competing phases, each relaxed within its symmetry and searched for lower magnetic states in small cells. Those phases were picked from lists of known and predicted crystals by earlier calculations and learned potentials' estimates, so one may have been missed. Unmeasured cells that seem to be only the host with a little of the guest weren't counted.", "The potentials depend on a compound of which our lists have no measured structure. If it isn't really so stable, the defect would usually cost less."], "on HSE06": ["Our DFT code then relaxed the perfect cell and two of the defect's structures in HSE06, on the same lattice. The perfect cell's atoms moved by up to 0.01 Å, which gained 0.02 eV, and the defect's structures were given the same moves beforehand. The valence-band top and the gap of 3.06 eV are HSE06's by our DFT code for the crystal's own cell, whose atoms were relaxed likewise, but on a k-mesh and with its symmetry kept. That widened the gap by 0.03 eV.", "At each structure's end our DFT code searched for a lower electronic state, with the net spin free. The atoms were held in that search, so it can miss a state that is lower only once they have moved. For the states that count it found none more than 0.03 eV lower.", "With r²SCAN, VASP also relaxed the states that are stable or nearly so in a larger supercell, of 175 atoms whose images lie 12.8 Å apart, and corrected them likewise. That changed their energies by −0.16 eV at +1. HSE06 wasn't run in that cell, and its energies at those charges are given the same changes. Any other charge takes the change of the nearest one that was repeated.", "As the Fermi level rises through the gap, the defect's charge goes from +1 to 0. (+1/0) is shallow: no deeper state of its electron was found, and a hydrogen-like model with a calculated band mass of 0.23 free-electron masses binds it by roughly 0.029 eV. No negative state was found to be stable in the gap.", "Counting from the valence-band top, the study from r²SCAN's energies, in HSE06's gap of 3.03 eV on r²SCAN's structure, has (+1/0) shallow, about 0.029 eV from the conduction-band bottom by a hydrogen-like model.", "At a charge of +1, it has 5 O at 2.20 to 2.55 Å, where Zn had 5 O at 1.98 to 2.52 Å.", "In HSE06 some of the charge is in a band at a charge of 0, so that state is left out.", "The defect's own relaxation in HSE06 gained 0.04 eV at +1.", "Where La has a partly filled d or f shell, its levels are less sure, since its starting structures and spins come from semilocal functionals, and a hybrid too can misplace such a shell. At a charge of −1 the extra electrons spread widely from each of the search's usual starting structures that settled in PBEsol, whose conduction band lies too low. So four distorted starting structures were relaxed again at a k-point where that band lies 1.12 eV higher. None gave a settled structure with those electrons localised in the gap. A DX centre isn't ruled out.", "These further numbers aren't settled. A state at a charge of 0 isn't counted, since some of the charge is in a band. If it is counted, then by HSE06's own states, at +1 and 0, (+1/0) lies 0.68 eV inside the conduction band. The energy of so spread an electron depends on the cell. At its one k-point, the perfect crystal's lowest empty level lies 0.99 eV above the conduction-band bottom, and the electron gains up to 0.18 eV by exchange with itself.", "A shallow level's depth isn't the hybrid's own, since the model takes the mass and permittivity that the study in r²SCAN used. HSE06 often makes so wide a gap too narrow, by a few tenths of an eV or, in the widest, by over 2 eV, so levels may lie further from one edge or both than is given, and one just inside the true gap may be missed."], "on DD-RSH-CAM": ["Our DFT code then relaxed the perfect cell and two of the defect's structures in DD-RSH-CAM, on the same lattice. The perfect cell's atoms moved by up to 0.02 Å, which gained 0.06 eV, and the defect's structures were given the same moves beforehand. The valence-band top and the gap of 4.49 eV are DD-RSH-CAM's by our DFT code for the crystal's own cell, whose atoms were relaxed likewise, but on a k-mesh and with its symmetry kept. That widened the gap by 0.06 eV. DD-RSH-CAM's share of exact exchange falls from 100% at short range to 24% at long range, which is the inverse of the crystal's electronic permittivity, and is half way between at 0.3 Å.", "At each structure's end our DFT code searched for a lower electronic state, with the net spin free. The atoms were held in that search, so it can miss a state that is lower only once they have moved. For the states that count it found none more than 0.03 eV lower.", "With r²SCAN, VASP also relaxed the states that are stable or nearly so in a larger supercell, of 175 atoms whose images lie 12.8 Å apart, and corrected them likewise. That changed their energies by −0.16 eV at +1. DD-RSH-CAM wasn't run in that cell, and its energies at those charges are given the same changes. Any other charge takes the change of the nearest one that was repeated.", "As the Fermi level rises through the gap, the defect's charge goes from +1 to 0. (+1/0) is shallow: no deeper state of its electron was found, and a hydrogen-like model with a calculated band mass of 0.23 free-electron masses binds it by roughly 0.029 eV. No negative state was found to be stable in the gap.", "Counting from the valence-band top, the study from r²SCAN's energies, in HSE06's gap of 3.0 eV, has (+1/0) shallow, about 0.029 eV from the conduction-band bottom by a hydrogen-like model.", "At a charge of +1, it has 5 O at 2.21 to 2.55 Å, where Zn had 5 O at 1.99 to 2.52 Å.", "In DD-RSH-CAM some of the charge is in a band at a charge of 0, so that state is left out.", "The defect's own relaxation in DD-RSH-CAM gained 0.04 eV at +1.", "Where La has a partly filled d or f shell, its levels are less sure, since its starting structures and spins come from semilocal functionals, and a hybrid too can misplace such a shell. At a charge of −1 the extra electrons spread widely from each of the search's usual starting structures that settled in PBEsol, whose conduction band lies too low. So four distorted starting structures were relaxed again at a k-point where that band lies 1.12 eV higher. None gave a settled structure with those electrons localised in the gap. A DX centre isn't ruled out.", "These further numbers aren't settled. A state at a charge of 0 isn't counted, since some of the charge is in a band. If it is counted, then by DD-RSH-CAM's own states, at +1 and 0, (+1/0) lies 0.38 eV inside the conduction band. The energy of so spread an electron depends on the cell. At its one k-point, the perfect crystal's lowest empty level lies 1.03 eV above the conduction-band bottom, and the electron gains up to 0.48 eV by exchange with itself.", "A shallow level's depth isn't the hybrid's own, since the model takes the mass and permittivity that the study in r²SCAN used. In our tests on oxides of Zn, Cd or main-group metals, DD-RSH-CAM's gap was usually wider than the measured one, in nine of them by 0.7 eV on average. So this gap may be too wide, and levels may lie nearer one edge or both than is given."]}, "run_times": ["HSE06 single point, with a search for lower states, in our DFT code (63 atoms): 171 s on 8 vCPUs (AMD EPYC).", "HSE06 relaxation, with a search for lower states, in our DFT code (63 atoms): 124 s on 8 vCPUs (AMD EPYC).", "HSE06 band edges of the host in our DFT code (7 atoms): 11 s on 16 vCPUs (AMD EPYC).", "HSE06 relaxation of the host's own cell in our DFT code (7 atoms): 36 s on 8 vCPUs (AMD EPYC).", "HSE06 band edges of the host in our DFT code (7 atoms): 19 s on 8 vCPUs (AMD EPYC).", "HSE06 relaxation, with a search for lower states, in our DFT code, 2 runs (63 atoms): 24 to 25 s each on one H200.", "DD-RSH-CAM single point, with a search for lower states, in our DFT code (63 atoms): 296 s on 8 vCPUs (AMD EPYC).", "DD-RSH-CAM relaxation, with a search for lower states, in our DFT code (63 atoms): 214 s on 8 vCPUs (AMD EPYC).", "DD-RSH-CAM band edges of the host in our DFT code (7 atoms): 19 s on 16 vCPUs (AMD EPYC).", "DD-RSH-CAM relaxation of the host's own cell in our DFT code (7 atoms): 60 s on 8 vCPUs (AMD EPYC).", "DD-RSH-CAM band edges of the host in our DFT code (7 atoms): 63 s on 8 vCPUs (Intel Xeon).", "DD-RSH-CAM relaxation, with a search for lower states, in our DFT code (63 atoms): 30 s on one H200.", "DD-RSH-CAM relaxation, with a search for lower states, in our DFT code (63 atoms): 30 s on one H100.", "HSE06 single point of a reference in our DFT code, 2 runs (2 to 4 atoms): 28 to 67 s each on 8 vCPUs (AMD EPYC).", "r²SCAN single point, with a search for lower states, in our DFT code, 2 runs (63 atoms): 30 to 38 s each on 8 vCPUs (AMD EPYC).", "r²SCAN single point of a reference in our DFT code, 2 runs (2 to 4 atoms): 5 to 6 s each on 8 vCPUs (AMD EPYC)."]}